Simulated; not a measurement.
{"formula": "SrCo2SbF8", "space_group": "P-1", "property": "lattice thermal conductivity", "of": {"temperature_K": 300}, "method": {"name": "harmonic phonons by finite displacements in r²SCAN+U", "program": "Our DFT code for the forces and phonopy 4.13 for the interpolation, with our own scripts for the force constants and sums", "known_error": "In our tests of r²SCAN, 11 of 136 crystals with a measured structure had an imaginary mode, and in 7 crystals whose lowest mode was at 20i to 73i cm⁻¹, VASP's lay within 9 cm⁻¹ of it."}, "notes": ["The electrons are smeared by 0.15 eV, which weakens any anomaly that comes from the Fermi surface.", "r²SCAN can invent an imaginary mode in a magnetic metal: in our test it gave a stable ferromagnet (hcp Co) a large one, in two programs.", "The k-points can move a metal's low modes far: in our tests a denser mesh raised one by half in one metal, and made a large imaginary one real in another.", "Wavevectors q are in the reciprocal axes of the conventional cell.", "The values leave out spin–orbit coupling.", "The remaining notes are on the crystal's structure and ground state.", "r²SCAN+U can choose the wrong magnetic order, or give one to a crystal that really has none."], "caution": "Some of these results are doubtful; see the notes after them.", "values": {"conductivity_W_per_m_K": null}, "structure": {"cell": {"a": 4.02, "b": 5.385, "c": 7.757, "alpha": 83.99, "beta": 88.63, "gamma": 83.01}, "sites": [["Sr", "1a", 0, 0, 0], ["Co", "2i", 0.4627, 0.4656, 0.2243], ["Sb", "1b", 0, 0, 0.5], ["F", "2i", 0.0586, 0.7308, 0.7568], ["F", "2i", 0.0877, 0.752, 0.2844], ["F", "2i", 0.443, 0.2386, 0.4618], ["F", "2i", 0.4517, 0.2693, 0.9901]], "relaxed_in": "r²SCAN+U (U = 2.3 eV on Co)", "starting_structure": "a calculated one from the Alexandria database"}, "ground_state": {"method": "r²SCAN+U", "program": "our DFT code", "energy_above_hull_meV_per_atom": 281, "magnetic_order": "ferromagnetic", "kind_of_order_is_decided_in_this_method": false}, "notes_on_the_results": {"notes": ["No conductivity was calculated, since the Boltzmann equation needs every phonon to be real.", "The imaginary modes weren't calculated again with more k-points, although too few can make one where the bands are steep.", "There are imaginary modes at 8 of the 8 wavevectors that were calculated. The lowest calculated mode is 218i cm⁻¹ at q = (1/2, 1/2, 0). It has 83% of its kinetic energy on F. F moves furthest. So the crystal, as calculated, would distort at 0 K, unless zero-point motion prevents it. Heat can make such a structure stable, which harmonic phonons can't show.", "The remaining notes are on the crystal's structure and ground state.", "The magnetic order is undecided, since the lowest states are too close to rank with confidence.", "The ground state's Fermi level lies about 0.2 eV above a gap of about 1.9 eV, with 1 electron between them for every 12 atoms, and about 0.2 eV below a gap of about 0.4 eV, with 1 hole between them for every 12 atoms.", "The crystal comes out as a metal with its U, which suits insulators: a U favours moments, and an order of charges or orbitals that would open a gap can be missed."]}, "run_times": {"this_property": ["Our DFT code, r²SCAN+U single point, 178 runs (spin-polarised): from 36 s (12 atoms, 384 k-points) to 3.1 min (24 atoms, 192 k-points) on 16 vCPUs (AMD EPYC), summing to 5.7 h.", "phonopy, phonon spectrum and thermal properties from given force constants (12 atoms): 3 s on 4 vCPUs (AMD EPYC).", "phonopy, phonon density of states from given force constants (12 atoms): 2 s on 4 vCPUs (AMD EPYC).", "Together these used 91 vCPU-hours."]}}